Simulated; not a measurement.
{"formula": "Mn4ZnSnC2", "space_group": "P-6m2", "property": "Bader charges", "method": {"name": "r²SCAN, with Bader's analysis of the density", "program": "our DFT code", "known_error": "In our tests on over 100 crystals, our DFT code's and VASP's mean charges of an element differed by 0.01 e in the median, and by about 0.3 e at most, in perchlorates, where our DFT code's match a calculation with all the electrons."}, "notes": ["A Bader charge is not an oxidation state: in a salt it's usually smaller, and in an alloy it also counts how the atoms share the space.", "Our own script averages the atoms' charges, and gives any maximum of the density on a bond between two like atoms of a non-metal or metalloid to those atoms.", "Electrons between the atoms, as in an electride, count as an atom's unless the density has a maximum there.", "The values leave out spin–orbit coupling.", "The remaining notes are on the crystal's structure and ground state.", "r²SCAN puts grey tin, the reference for Sn, about 0.1 eV per atom too far below white tin, the metal (against the real difference in Mehl et al., arXiv:2010.07168). So a metal's formation energy can be about 0.1 eV too high for each Sn atom, as our fit to measured intermetallics also finds, with a wide scatter. That changes its energy above the hull only where elemental Sn is a competing phase.", "r²SCAN can give a metal moments that are too large, or that the real one lacks, and can choose the wrong order."], "structure": {"cell": {"a": 2.983, "c": 12.966}, "sites": [["Mn", "2g", 0, 0, 0.32], ["Mn", "2h", "1/3", "2/3", 0.1611], ["Zn", "1a", 0, 0, 0], ["Sn", "1d", "1/3", "2/3", 0.5], ["C", "2i", "2/3", "1/3", 0.2387]], "relaxed_in": "r²SCAN", "starting_structure": "a calculated one from the Open Quantum Materials Database"}, "values": {"mean_charges_e": {"Mn": 0.87, "Zn": -0.27, "Sn": -0.34, "C": -1.42}, "mean_basin_volumes_Å3": {"Mn": 10.4, "Zn": 16.8, "Sn": 21.4, "C": 10.1}}, "ground_state": {"method": "r²SCAN", "program": "our DFT code", "energy_above_hull_meV_per_atom": 102, "magnetic_order": "antiferromagnetic"}, "run_times": {"this_property": ["Our DFT code, r²SCAN single point with Bader charges (16 atoms, 648 k-points, spin-polarised): 45 s on 16 vCPUs (AMD EPYC)."]}}